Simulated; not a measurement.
{"formula": "NiInHfSe3", "space_group": "Cmcm", "property": "relaxed structure and formation energy", "method": {"name": "r²SCAN", "program": "dft", "known_error": "On magnetic metals in our tests, it missed measured formation enthalpies by 0.08 eV per atom and volumes by 2% on average. Its competing phases and elements may have used any of our builds. Put on one zero, their energies agreed within 0.13 meV per atom in nine of ten, but about one magnetic run in fifty ended in another state."}, "notes": ["A learned potential took the relaxation's first steps, and DFT finished it. No distortion of lower symmetry was looked for, except any that an order of spins or orbitals brings, so the crystal may be unstable against one.", "The values with spin–orbit coupling rest on a further run, with no atom moved and the spins started along c. All the others leave it out.", "The hull is built from a list of measured and predicted phases of these elements, in the same method. Most of those were relaxed by a learned potential and then loosely by DFT, which in a few left the potential's cell as it was.", "In our tests the cohesive energies of 22 transition metals missed by 0.4 eV per atom on average, and a compound carries its elements' errors in proportion.", "A label such as Se1 counts that element's sites, in the structure's order.", "Our list of phases has no other structure of this formula, so none was compared.", "Without a U, r²SCAN can turn an insulating sulfide or selenide with moments into a metal, as r²SCAN did GaV₄S₈ in our tests, though most such metals had no gap in HSE06 either.", "r²SCAN can give a metal moments that are too large, or that the real one lacks, and can choose the wrong order."], "caution": "Some of these results are doubtful; see the notes after them.", "values": {"formation_energy_eV_per_atom": -0.887, "energy_above_hull_meV_per_atom": 117, "cohesive_energy_eV_per_atom": 4.39, "band_gap_eV": 0.0, "states_at_fermi_level_per_eV_per_atom": 0.27, "unenhanced_sommerfeld_coefficient_mJ_per_K2_per_mol_of_atoms": 0.64, "density_g_per_cm3": 7.2, "volume_Å3_per_atom": 22.64, "magnetic_order": "antiferromagnetic", "kind_of_order_is_decided_in_this_method": true, "net_moment_μB_per_formula_unit": 0.0, "formation_energy_with_spin_orbit_eV_per_atom": -0.883, "band_gap_with_spin_orbit_eV": 0.0, "states_at_fermi_level_with_spin_orbit_per_eV_per_atom": 0.28, "dimensions_of_bonding": 3, "is_polar": false, "nearest_neighbours_Å": {"Ni–Se": 2.38, "Hf–Se": 2.69, "In–Se": 3.2}, "neighbours": {"Ni": "4 Se (2 at 2.38 and 2 at 2.39 Å) and 4 Hf at 3.15 Å [NiSe₄ tetrahedron, angles 102 to 111°]", "In": "8 Se (4 at 3.20, 2 at 3.32 and 2 at 3.57 Å), 2 Ni at 3.60 Å and 2 In at 3.69 Å", "Hf": "6 Se at 2.69 Å, 4 Ni at 3.15 Å and 2 Hf at 3.69 Å [HfSe₆ octahedron, angles 86 to 94°]", "Se1": "2 Ni at 2.38 Å (102° apart), 2 Hf at 2.69 Å and 2 In at 3.32 Å", "Se2": "1 Ni at 2.39 Å, 2 Hf at 2.69 Å and 3 In (2 at 3.20 and 1 at 3.57 Å)"}, "shortest_distances_of_other_pairs_Å": {"Ni–Ni": 3.69}, "lowest_mixture_of_other_formulas": [{"formula": "HfSe2", "space_group": "P-3m1", "share_of_atoms": 0.5, "formation_energy_eV_per_atom": -1.554, "structure_is_from": "the Materials Project"}, {"formula": "InSe", "space_group": "P6_3/mmc", "share_of_atoms": 0.333, "formation_energy_eV_per_atom": -0.682, "structure_is_from": "the Materials Project"}, {"formula": "Ni", "share_of_atoms": 0.167}], "energy_above_that_mixture_meV_per_atom": 117}, "structure": {"cell": {"a": 3.689, "b": 14.736, "c": 9.996}, "sites": [["Ni", "4c", 0, 0.4654, 0.25], ["In", "4c", 0, 0.7553, 0.25], ["Hf", "4a", 0, 0, 0], ["Se", "4c", 0, 0.0676, 0.25], ["Se", "8f", 0, 0.3723, 0.0541]], "relaxed_in": "r²SCAN", "before_relaxation": {"source": "a calculated one from the Alexandria database", "space_group": "Cmcm", "cell": {"a": 3.69, "b": 14.766, "c": 9.956}, "sites": [["Ni", "4c", 0, 0.4698, 0.25], ["In", "4c", 0, 0.7572, 0.25], ["Hf", "4a", 0, 0, 0], ["Se", "4c", 0, 0.0707, 0.25], ["Se", "8f", 0, 0.3719, 0.0562]]}}, "notes_on_the_results": {"notes": ["The states at the Fermi level are averaged over about 0.1 eV. Its bands overlap so little that this average may be what gives it most of them, so they and the Sommerfeld coefficient are only rough.", "Through its 4 Se, Ni shares edges with 3 In and 4 Hf, and corners with 2 Ni (Ni–Se–Ni 102°) and 4 In. Through its 8 Se, In shares faces with 2 In, edges with 3 Ni, 4 In and 6 Hf, and corners with 4 Ni and 4 Hf. Through its 6 Se, Hf shares edges with 4 Ni, 6 In and 2 Hf, and corners with 4 In and 2 Hf (Hf–Se–Hf 137°).", "The formation energy is relative to ferromagnetic fcc Ni, tetragonal In, hcp Hf and trigonal Se.", "It has no gap, as the valence and conduction bands overlap, by at least 0.12 eV.", "With spin–orbit coupling it has no gap, as the valence and conduction bands overlap by at least 0.08 eV. Without it there is none, as they overlap by at least 0.12 eV. The two overlaps come from different k-points, so a change in them needn't all be the coupling's."]}, "run_times": {"relaxation_and_ground_state": ["The learned potential PET-OMat, first guess at the structure, which DFT may not use (12 atoms): 11 s on 4 vCPUs (AMD EPYC).", "r²SCAN single point, 5 runs (12 atoms): from 25 s (120 k-points, light settings) to 89 s (120 k-points, spin-polarised, light settings) on 4 vCPUs (Intel Xeon), summing to 4.2 min.", "r²SCAN single point, 14 runs (spin-polarised, light settings): from 12 s (12 atoms, 160 k-points) to 2.7 min (48 atoms, 48 k-points) on 16 vCPUs (Intel Xeon), summing to 16 min.", "r²SCAN relaxation, 5 runs (spin-polarised): from 50 s (12 atoms, 144 k-points, 8 steps) to 4.0 min (24 atoms, 270 k-points, 3 steps) on 16 vCPUs (Intel Xeon), summing to 11 min.", "r²SCAN single point with band energies, 3 runs (24 atoms, 270 k-points, spin-polarised): from 2.6 min (bands at 41 k-points) to 5.5 min (bands at 161 k-points) on 16 vCPUs (Intel Xeon), summing to 11 min.", "r²SCAN single point with density of states (24 atoms, 45 k-points, 360-point k-mesh for the density of states, spin-polarised): 2.5 min on 16 vCPUs (Intel Xeon).", "r²SCAN+SOC single point with density of states (24 atoms, 45 k-points, 360-point k-mesh for the density of states): 7.7 min on 16 vCPUs (Intel Xeon).", "r²SCAN+SOC single point with band energies (24 atoms, 45 k-points, bands at 15 k-points): 3.4 min on 16 vCPUs (Intel Xeon).", "Together these used 14 vCPU-hours."]}}